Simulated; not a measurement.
{"formula": "Mn6O7F5", "space_group": "Cm", "property": "band gap", "method": {"name": "HSE06, without phonons or spin–orbit coupling", "program": "dft", "known_error": "In our tests on 44 magnetic insulators of 3d metals, HSE06 missed the measured gap, mostly an edge of absorption, by 0.7 eV on average, and was usually too wide."}, "notes": ["Whether the gap is direct is judged in the zone of the magnetic cell, which is twice as large as the crystal's primitive cell and folds its bands.", "Excitations within a partly filled d shell can absorb light far below this gap.", "The remaining notes are on the crystal's structure and ground state.", "r²SCAN+U can choose the wrong magnetic order, or give one to a crystal that really has none."], "values": {"band_gap_eV": 2.98, "gap_type": "indirect, but nearly direct", "least_direct_gap_eV": 3.0, "sizes_of_the_largest_moments_within_atomic_spheres_μB": {"Mn": 3.34}}, "structure": {"cell": {"a": 9.178, "b": 6.163, "c": 7.886, "beta": 117.65}, "sites": [["Mn", "2a", 0, 0, 0], ["Mn", "2a", 0.0094, 0, 0.4871], ["Mn", "2a", 0.3375, 0, 0.8335], ["Mn", "2a", 0.3496, 0, 0.3227], ["Mn", "2a", 0.666, 0, 0.1793], ["Mn", "2a", 0.6683, 0, 0.6482], ["O", "2a", 0.575, 0, 0.3909], ["O", "4b", 0.0007, 0.3025, 0.0052], ["O", "4b", 0.1734, 0.1976, 0.6608], ["O", "4b", 0.3427, 0.3048, 0.3227], ["F", "2a", 0.127, 0, 0.2973], ["F", "2a", 0.2174, 0, 0.0184], ["F", "2a", 0.4627, 0, 0.6389], ["F", "2a", 0.7684, 0, 0.9317], ["F", "2a", 0.885, 0, 0.6891]], "relaxed_in": "r²SCAN+U (U = 1.7 eV on Mn)", "starting_structure": "a calculated one from the Materials Project"}, "ground_state": {"method": "r²SCAN+U", "program": "dft", "energy_above_hull_meV_per_atom": 27, "band_gap_eV": 1.62, "magnetic_order": "antiferromagnetic"}, "run_times": {"this_property": ["HSE06 single point with band energies (36 atoms, 24 k-points, bands at 6 k-points, spin-polarised): 1.8 min on 32 vCPUs (AMD EPYC)."]}}